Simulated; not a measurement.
{"formula": "MnNi", "space_group": "Pm-3m", "property": "relaxed structure and ground state", "method": {"name": "r²SCAN+rVV10", "program": "dft", "in_general": "The crystal is relaxed with density functional theory in a plane-wave PAW code, using r²SCAN+rVV10, with spin. That is r²SCAN, a meta-GGA functional, with the nonlocal rVV10 term for dispersion forces. DFT starts from a learned potential's guess (PET-MAD or PET-OMat) where that lies near the starting structure, and from the starting structure too where the guess goes far. A few collinear magnetic orders are tried wherever a moment survives, and the relaxation keeps the starting symmetry unless such an order lowers it. All this is at 0 K, for perfectly ordered crystals, without zero-point energy, spin–orbit coupling or a Hubbard U.", "caveats": ["In our tests, without rVV10, r²SCAN made most magnetic metals' net moments too large, a few by over half. A weak moment can be several times too large, and even a large one may not be real."]}, "notes": ["In our tests, without rVV10, r²SCAN made most magnetic metals' net moments too large, a few by over half. A weak moment can be several times too large, and even a large one may not be real."], "values": {"volume_Å3_per_atom": 12.31, "density_g_per_cm3": 7.66, "formation_energy_eV_per_atom": -0.291, "cohesive_energy_eV_per_atom": 4.48, "band_gap_eV": 0.0, "magnetic_order": "ferromagnetic", "net_spin_moment_μB_per_formula_unit": 4.79, "largest_atomic_spin_moment_μB": 3.76}, "structure": {"cell": {"a": 2.909}, "sites": [["Mn", "1a", 0, 0, 0], ["Ni", "1b", 0.5, 0.5, 0.5]], "relaxed_in": "r²SCAN+rVV10", "starting_structure": "a calculated one from the Open Quantum Materials Database", "before_relaxation": {"space_group": "P4/mmm", "cell": {"a": 2.703, "c": 3.289}, "sites": [["Mn", "1a", 0, 0, 0], ["Ni", "1d", 0.5, 0.5, 0.5]]}}, "notes_on_the_results": {"notes": ["Relaxed MnNi: space group Pm-3m, 2 atoms in the primitive cell, 12.31 Å³ per atom, 7.66 g/cm³", "The crystal began in space group P4/mmm with 2 atoms in the primitive cell, and ended within 0.03 Å of this higher symmetry.", "Neighbours: Mn has 8 Ni at 2.52 Å and 6 Mn at 2.91 Å. Ni has 8 Mn at 2.52 Å and 6 Ni at 2.91 Å.", "DFT ends in this structure both from the starting structure and from a learned potential's guess.", "Formation energy: −0.291 eV per atom, from antiferromagnetic δ-Mn (space group Im-3m, lower in r²SCAN+rVV10 than its usual form) and ferromagnetic fcc Ni (space group Fm-3m).", "Cohesive energy: 4.48 eV per atom, from free atoms. The elements' own are Mn 3.46, Ni 4.91. The calculated values leave out spin–orbit coupling, which lowers the cohesive energy of this crystal by 0.05 eV per atom, to 4.43. That estimate has only the changes in the elements' own cohesive energies.", "Magnetism: ferromagnetic, with a net moment of 4.79 μB per formula unit (μ₀M = 2.268 T). The moments within atomic spheres, whose radii are about 0.4 of each atom's shortest bond and so grow with it, are Mn 3.76, Ni 1.02 μB.", "This is the lowest state found from 11 collinear starts. On the structure relaxed from parallel spins, rougher runs with fewer k-points give the states these energies in meV per Mn or Ni atom, by the share of Mn–Mn pairs that are opposed: parallel, 0; 1/6 at 2.91 Å, +79; half at 2.91 Å, +125; all at 2.91 Å, +137. One opposed order ends in a cell of another shape, which differs from this one by a strain of up to 20%, and lies 9.4 meV per Mn or Ni atom above this state. That isn't a coupling of the spins, so the list's differences are counted instead. An order that turns over less often, as with two layers up and two down, or unevenly, as with one spin in four, lies closer to parallel spins, at +77 meV per Mn or Ni atom with the full k-points, but isn't counted as the best other state. At least one more order whose period is longer than the shortest in its direction lies closer too, and isn't counted either. The list leaves out further states, from +137 up.", "Band gap (r²SCAN+rVV10): none, so it is a metal. The density of states at the Fermi level, averaged over about 0.1 eV, is 0.52 per eV per atom. Its spin polarisation is 41%, in favour of the minority spin. It isn't a half-metal: the minority spin has a gap of 0.38 eV, but the Fermi level lies 0.26 eV above it."]}, "run_times": {"this_calculation": ["The learned potential PET-OMat, first guess at the structure, which DFT may not use (2 atoms): 12 s on 4 vCPUs (AMD EPYC).", "r²SCAN+rVV10 single point, 14 runs (spin-polarised): from 4 s (2 atoms, 320 k-points) to 10 s (8 atoms, 576 k-points, light settings) on 4 vCPUs (AMD EPYC), summing to 88 s.", "r²SCAN+rVV10 single point, 2 runs (8 atoms, spin-polarised): 11 s (864 k-points) and 14 s (500 k-points, light settings) on 16 vCPUs (Intel Xeon).", "r²SCAN+rVV10 relaxation, 6 runs (spin-polarised): from 5 s (2 atoms, 1,372 k-points, 2 steps) to 24 s (2 atoms, 3,564 k-points, 11 steps) on 4 vCPUs (AMD EPYC), summing to 89 s.", "r²SCAN+rVV10 relaxation, 7 runs (spin-polarised): from 14 s (2 atoms, 8,192 k-points, 5 steps) to 24 s (8 atoms, 864 k-points, 6 steps) on 16 vCPUs (Intel Xeon), summing to 2.2 min.", "r²SCAN+rVV10 single point (2 atoms, 2,000 k-points, spin-polarised, light settings): 8 s on 4 vCPUs (AMD EPYC).", "r²SCAN+rVV10 single point with band energies, 3 runs (2 atoms, 8,192 k-points, spin-polarised): from 7 s (bands at 4 k-points) to 11 s (bands at 288 k-points) on 4 vCPUs (AMD EPYC), summing to 27 s.", "Together these used 57 vCPU-minutes."]}}